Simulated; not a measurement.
{"material": "amorphous Hf₀.₇Nb₀.₃O₂.₁₅ on 4H-SiC", "family": "amorphous insulators on GaN and silicon carbide", "design": {"channel": "4H-SiC", "host": "Hf", "guest": "Nb", "share": 0.3, "nitrogen": 0}, "what": "one periodic stack of amorphous Hf₀.₇Nb₀.₃O₂.₁₅ and 4H-SiC(0001), with two interfaces", "formula": "Hf19Nb8C120H24O70Si120", "method": "Quenched from the melt with the learned potential PET-MAD, and partly relaxed in r²SCAN with the channel's inner planes held. The barriers use this stack's line-up, HSE06 edges for the channel, and dielectric-dependent PBE0 edges for the vibrating glass. The channel is two mirrored halves, whose backs are capped with hydrogen and face each other across a gap.", "check_against_measurements": {"summary": "Barriers for holes were compared with 18 photoemission values from three groups, mostly of simple oxides on GaN. A change of insulator within one group's values was 0.63 eV off, against 1.03 eV for predicting no change, but among the metal oxides alone it was hardly better than predicting no change. Barriers for electrons failed the same check (1.6 eV off, no better than no change), and oxynitrides, the interface's own dipole and the other properties are unchecked.", "properties": {"barrier for holes": {"bar": "missed, with an error in a change of 0.63 eV, where 0.5 was allowed and predicting no change gives 1.03", "least_change_taken_as_resolved": "0.65 eV"}}, "failed": {"barrier for electrons": "an error in a change of 1.63 eV, against a bar of 0.50 and 1.60 for predicting no change"}}, "known_limit": "Against 12 measured cases on GaN and SiC, ten of this method's conduction edges were within about 0.8 eV, as often high as low. MgO's was about 3 eV too low, and that of an oxide of Al and Ti 1.5 eV too high. So a change in the barrier for electrons between insulators was no better than predicting none.", "caveats": ["By our own rule, a cell is partly crystallised if its cations' strongest Bragg peak is over half a perfect crystal's. Glassy ones have 0.15 to 0.4 of it, and some lie between.", "The hybrid's gaps of these glasses can miss those of real films by about 2 eV either way. Silica's is 9.9 eV against a measured 8.9 (Afanas'ev and Stesmans, 2000), and MgO's barriers on GaN are 2.3 eV for holes and 0.1 for electrons, against a measured 1.2 and 2.8 (Supardan and colleagues, 2019)."], "against_photoemission": "This very pair wasn't compared. In the check's HfO₂ on 4H-SiC, the insulator's conduction edge over the channel's valence edge is 0.23 eV above one group's measured value, and the barrier for holes is 0.57 eV above one group's measured value. This design may miss by another amount.", "quench_ps": 13.8, "partly_crystallised": false, "strongest_bragg_peak_of_the_cations": 0.335, "barriers_ev": {"electrons": 0.285, "holes": 2.153}, "r2scan_gap_at_one_k_point_ev": 2.116, "largest_force_left_ev_angstrom": 0.569, "structure_from_learned_potential": {"lattice_angstrom": [[9.228, 5.328, 0.0], [-9.228, 5.328, 0.0], [0.0, 0.0, 43.832]], "sites_fractional": [["Si", 0.9887, 0.4976, 0.6284], ["Si", 0.1675, 0.8423, 0.6293], ["Si", 0.9978, 0.0067, 0.6253], ["Si", 0.1628, 0.3359, 0.6241], ["Si", 0.3281, 0.6674, 0.6266], ["Si", 0.3327, 0.1716, 0.6252], ["Si", 0.4947, 0.504, 0.6243], ["Si", 0.6624, 0.8367, 0.6245], ["Si", 0.4962, 0.001, 0.6246], ["Si", 0.661, 0.3351, 0.6231], ["Si", 0.8236, 0.6666, 0.6265], ["Si", 0.8296, 0.1692, 0.6253], ["C", 0.1603, 0.6684, 0.6142], ["C", 0.3315, 0.0032, 0.6109], ["C", 0.1652, 0.1698, 0.6105], ["C", 0.3285, 0.5028, 0.6105], ["C", 0.4945, 0.8336, 0.6108], ["C", 0.496, 0.3381, 0.6101], ["C", 0.6623, 0.67, 0.6106], ["C", 0.8298, 0.0027, 0.6109], ["C", 0.6633, 0.1668, 0.6106], ["C", 0.8296, 0.5041, 0.611], ["C", 0.9961, 0.8354, 0.6138], ["C", 0.9955, 0.3356, 0.6112], ["Si", 0.1651, 0.667, 0.5694], ["Si", 0.3328, 0.0001, 0.5681], ["Si", 0.1665, 0.167, 0.5677], ["Si", 0.3324, 0.5006, 0.5677], ["Si", 0.4986, 0.833, 0.5678], ["Si", 0.499, 0.3341, 0.5675], ["Si", 0.6662, 0.6671, 0.5677], ["Si", 0.8328, 0.0006, 0.5678], ["Si", 0.6662, 0.1663, 0.5676], ["Si", 0.8335, 0.5014, 0.5681], ["Si", 0.9996, 0.8334, 0.5691], ["Si", 0.9991, 0.334, 0.5681], ["C", 0.1667, 0.5, 0.5535], ["C", 0.3333, 0.8333, 0.5535], ["C", 0.1667, 1.0, 0.5535], ["C", 0.3333, 0.3333, 0.5535], ["C", 0.5, 0.6667, 0.5535], ["C", 0.5, 0.1667, 0.5535], ["C", 0.6667, 0.5, 0.5535], ["C", 0.8333, 0.8333, 0.5535], ["C", 0.6667, 1.0, 0.5535], ["C", 0.8333, 0.3333, 0.5535], ["C", 0.0, 0.6667, 0.5535], ["C", 0.0, 0.1667, 0.5535], ["Si", 0.1667, 0.5, 0.5103], ["Si", 0.3333, 0.8333, 0.5103], ["Si", 0.1667, 1.0, 0.5103], ["Si", 0.3333, 0.3333, 0.5103], ["Si", 0.5, 0.6667, 0.5103], ["Si", 0.5, 0.1667, 0.5103], ["Si", 0.6667, 0.5, 0.5103], ["Si", 0.8333, 0.8333, 0.5103], ["Si", 0.6667, 1.0, 0.5103], ["Si", 0.8333, 0.3333, 0.5103], ["Si", 0.0, 0.6667, 0.5103], ["Si", 0.0, 0.1667, 0.5103], ["C", 0.1667, 0.6667, 0.4959], ["C", 0.3333, 0.0, 0.4959], ["C", 0.1667, 0.1667, 0.4959], ["C", 0.3333, 0.5, 0.4959], ["C", 0.5, 0.8333, 0.4959], ["C", 0.5, 0.3333, 0.4959], ["C", 0.6667, 0.6667, 0.4959], ["C", 0.8333, 0.0, 0.4959], ["C", 0.6667, 0.1667, 0.4959], ["C", 0.8333, 0.5, 0.4959], ["C", 0.0, 0.8333, 0.4959], ["C", 0.0, 0.3333, 0.4959], ["Si", 0.1667, 0.6667, 0.4529], ["Si", 0.3333, 0.0, 0.4529], ["Si", 0.1667, 0.1667, 0.4529], ["Si", 0.3333, 0.5, 0.4529], ["Si", 0.5, 0.8333, 0.4529], ["Si", 0.5, 0.3333, 0.4529], ["Si", 0.6667, 0.6667, 0.4529], ["Si", 0.8333, 0.0, 0.4529], ["Si", 0.6667, 0.1667, 0.4529], ["Si", 0.8333, 0.5, 0.4529], ["Si", 0.0, 0.8333, 0.4529], ["Si", 0.0, 0.3333, 0.4529], ["C", 1.0, 0.5, 0.4386], ["C", 0.1667, 0.8333, 0.4386], ["C", 0.0, 0.0, 0.4386], ["C", 0.1667, 0.3333, 0.4386], ["C", 0.3333, 0.6667, 0.4386], ["C", 0.3333, 0.1667, 0.4386], ["C", 0.5, 0.5, 0.4386], ["C", 0.6667, 0.8333, 0.4386], ["C", 0.5, 1.0, 0.4386], ["C", 0.6667, 0.3333, 0.4386], ["C", 0.8333, 0.6667, 0.4386], ["C", 0.8333, 0.1667, 0.4386], ["Si", 1.0, 0.5, 0.3954], ["Si", 0.1667, 0.8333, 0.3954], ["Si", 0.0, 0.0, 0.3954], ["Si", 0.1667, 0.3333, 0.3954], ["Si", 0.3333, 0.6667, 0.3954], ["Si", 0.3333, 0.1667, 0.3954], ["Si", 0.5, 0.5, 0.3954], ["Si", 0.6667, 0.8333, 0.3954], ["Si", 0.5, 1.0, 0.3954], ["Si", 0.6667, 0.3333, 0.3954], ["Si", 0.8333, 0.6667, 0.3954], ["Si", 0.8333, 0.1667, 0.3954], ["C", 0.1667, 0.6667, 0.381], ["C", 0.3333, 0.0, 0.381], ["C", 0.1667, 0.1667, 0.381], ["C", 0.3333, 0.5, 0.381], ["C", 0.5, 0.8333, 0.381], ["C", 0.5, 0.3333, 0.381], ["C", 0.6667, 0.6667, 0.381], ["C", 0.8333, 0.0, 0.381], ["C", 0.6667, 0.1667, 0.381], ["C", 0.8333, 0.5, 0.381], ["C", 0.0, 0.8333, 0.381], ["C", 0.0, 0.3333, 0.381], ["H", 0.1667, 0.6667, 0.3566], ["H", 0.3333, 0.0, 0.3566], ["H", 0.1667, 0.1667, 0.3566], ["H", 0.3333, 0.5, 0.3566], ["H", 0.5, 0.8333, 0.3566], ["H", 0.5, 0.3333, 0.3566], ["H", 0.6667, 0.6667, 0.3566], ["H", 0.8333, 0.0, 0.3566], ["H", 0.6667, 0.1667, 0.3566], ["H", 0.8333, 0.5, 0.3566], ["H", 0.0, 0.8333, 0.3566], ["H", 0.0, 0.3333, 0.3566], ["Si", 0.0012, 0.498, 0.9993], ["Si", 0.1641, 0.832, 0.0], ["Si", 0.005, 0.0042, 0.0007], ["Si", 0.1703, 0.3351, 0.9994], ["Si", 0.3356, 0.6683, 0.0013], ["Si", 0.3365, 0.1665, 0.0013], ["Si", 0.5028, 0.5, 0.0009], ["Si", 0.6674, 0.8363, 0.0009], ["Si", 0.4951, 0.9958, 0.9979], ["Si", 0.6674, 0.3336, 0.9992], ["Si", 0.8339, 0.6684, 0.9999], ["Si", 0.8335, 0.1658, 0.9997], ["C", 0.1657, 0.6656, 0.0141], ["C", 0.3322, 0.9973, 0.0143], ["C", 0.17, 0.17, 0.0147], ["C", 0.3354, 0.5001, 0.0143], ["C", 0.5005, 0.8351, 0.0147], ["C", 0.5033, 0.334, 0.0148], ["C", 0.6674, 0.6682, 0.0143], ["C", 0.8363, 0.0018, 0.0144], ["C", 0.6644, 0.1646, 0.0128], ["C", 0.8348, 0.5002, 0.0134], ["C", 0.9999, 0.8346, 0.0145], ["C", 0.0018, 0.3326, 0.0138], ["Si", 0.1661, 0.6664, 0.0573], ["Si", 0.3334, 0.9993, 0.0573], ["Si", 0.1671, 0.1675, 0.0576], ["Si", 0.3335, 0.4997, 0.0575], ["Si", 0.5001, 0.8342, 0.0575], ["Si", 0.5009, 0.3334, 0.0576], ["Si", 0.6668, 0.667, 0.0575], ["Si", 0.834, 0.0005, 0.0575], ["Si", 0.6657, 0.166, 0.0567], ["Si", 0.8337, 0.4999, 0.057], ["Si", 0.0, 0.8336, 0.0575], ["Si", 0.0004, 0.3332, 0.0572], ["C", 0.1667, 0.5, 0.0717], ["C", 0.3333, 0.8333, 0.0717], ["C", 0.1667, 1.0, 0.0717], ["C", 0.3333, 0.3333, 0.0717], ["C", 0.5, 0.6667, 0.0717], ["C", 0.5, 0.1667, 0.0717], ["C", 0.6667, 0.5, 0.0717], ["C", 0.8333, 0.8333, 0.0717], ["C", 0.6667, 1.0, 0.0717], ["C", 0.8333, 0.3333, 0.0717], ["C", 0.0, 0.6667, 0.0717], ["C", 0.0, 0.1667, 0.0717], ["Si", 0.1667, 0.5, 0.1149], ["Si", 0.3333, 0.8333, 0.1149], ["Si", 0.1667, 1.0, 0.1149], ["Si", 0.3333, 0.3333, 0.1149], ["Si", 0.5, 0.6667, 0.1149], ["Si", 0.5, 0.1667, 0.1149], ["Si", 0.6667, 0.5, 0.1149], ["Si", 0.8333, 0.8333, 0.1149], ["Si", 0.6667, 1.0, 0.1149], ["Si", 0.8333, 0.3333, 0.1149], ["Si", 0.0, 0.6667, 0.1149], ["Si", 0.0, 0.1667, 0.1149], ["C", 0.1667, 0.6667, 0.1293], ["C", 0.3333, 0.0, 0.1293], ["C", 0.1667, 0.1667, 0.1293], ["C", 0.3333, 0.5, 0.1293], ["C", 0.5, 0.8333, 0.1293], ["C", 0.5, 0.3333, 0.1293], ["C", 0.6667, 0.6667, 0.1293], ["C", 0.8333, 0.0, 0.1293], ["C", 0.6667, 0.1667, 0.1293], ["C", 0.8333, 0.5, 0.1293], ["C", 0.0, 0.8333, 0.1293], ["C", 0.0, 0.3333, 0.1293], ["Si", 0.1667, 0.6667, 0.1723], ["Si", 0.3333, 0.0, 0.1723], ["Si", 0.1667, 0.1667, 0.1723], ["Si", 0.3333, 0.5, 0.1723], ["Si", 0.5, 0.8333, 0.1723], ["Si", 0.5, 0.3333, 0.1723], ["Si", 0.6667, 0.6667, 0.1723], ["Si", 0.8333, 0.0, 0.1723], ["Si", 0.6667, 0.1667, 0.1723], ["Si", 0.8333, 0.5, 0.1723], ["Si", 0.0, 0.8333, 0.1723], ["Si", 0.0, 0.3333, 0.1723], ["C", 1.0, 0.5, 0.1866], ["C", 0.1667, 0.8333, 0.1866], ["C", 0.0, 0.0, 0.1866], ["C", 0.1667, 0.3333, 0.1866], ["C", 0.3333, 0.6667, 0.1866], ["C", 0.3333, 0.1667, 0.1866], ["C", 0.5, 0.5, 0.1866], ["C", 0.6667, 0.8333, 0.1866], ["C", 0.5, 1.0, 0.1866], ["C", 0.6667, 0.3333, 0.1866], ["C", 0.8333, 0.6667, 0.1866], ["C", 0.8333, 0.1667, 0.1866], ["Si", 1.0, 0.5, 0.2298], ["Si", 0.1667, 0.8333, 0.2298], ["Si", 0.0, 0.0, 0.2298], ["Si", 0.1667, 0.3333, 0.2298], ["Si", 0.3333, 0.6667, 0.2298], ["Si", 0.3333, 0.1667, 0.2298], ["Si", 0.5, 0.5, 0.2298], ["Si", 0.6667, 0.8333, 0.2298], ["Si", 0.5, 1.0, 0.2298], ["Si", 0.6667, 0.3333, 0.2298], ["Si", 0.8333, 0.6667, 0.2298], ["Si", 0.8333, 0.1667, 0.2298], ["C", 0.1667, 0.6667, 0.2442], ["C", 0.3333, 0.0, 0.2442], ["C", 0.1667, 0.1667, 0.2442], ["C", 0.3333, 0.5, 0.2442], ["C", 0.5, 0.8333, 0.2442], ["C", 0.5, 0.3333, 0.2442], ["C", 0.6667, 0.6667, 0.2442], ["C", 0.8333, 0.0, 0.2442], ["C", 0.6667, 0.1667, 0.2442], ["C", 0.8333, 0.5, 0.2442], ["C", 0.0, 0.8333, 0.2442], ["C", 0.0, 0.3333, 0.2442], ["H", 0.1667, 0.6667, 0.2686], ["H", 0.3333, 0.0, 0.2686], ["H", 0.1667, 0.1667, 0.2686], ["H", 0.3333, 0.5, 0.2686], ["H", 0.5, 0.8333, 0.2686], ["H", 0.5, 0.3333, 0.2686], ["H", 0.6667, 0.6667, 0.2686], ["H", 0.8333, 0.0, 0.2686], ["H", 0.6667, 0.1667, 0.2686], ["H", 0.8333, 0.5, 0.2686], ["H", 0.0, 0.8333, 0.2686], ["H", 0.0, 0.3333, 0.2686], ["Nb", 0.5693, 0.4239, 0.9291], ["O", 0.6263, 0.827, 0.7866], ["O", 0.7512, 0.7197, 0.7282], ["O", 0.0966, 0.1922, 0.8983], ["Nb", 0.6435, 0.5945, 0.6958], ["O", 0.2205, 0.7109, 0.9101], ["Hf", 0.3131, 0.9086, 0.9278], ["O", 0.5652, 0.1899, 0.712], ["O", 0.6738, 0.3415, 0.961], ["Hf", 0.6, 0.4722, 0.8102], ["O", 0.6096, 0.5716, 0.9015], ["O", 0.1909, 0.8752, 0.6656], ["O", 0.1114, 0.3206, 0.7791], ["O", 0.4404, 0.4299, 0.7156], ["O", 0.1716, 0.9824, 0.917], ["O", 0.3142, 0.6418, 0.7857], ["O", 0.3928, 0.9015, 0.7771], ["Hf", 0.3525, 0.043, 0.6923], ["O", 0.9113, 0.4845, 0.7291], ["Hf", 0.7887, 0.835, 0.8184], ["O", 0.7414, 0.1277, 0.9082], ["O", 0.7193, 0.3944, 0.9059], ["O", 0.9313, 0.0234, 0.7196], ["O", 0.0853, 0.7296, 0.7604], ["Hf", 0.036, 0.3854, 0.7454], ["O", 0.6827, 0.4585, 0.7124], ["O", 0.4472, 0.5043, 0.8348], ["O", 0.8766, 0.2395, 0.7181], ["Hf", 0.5028, 0.6486, 0.8717], ["O", 0.0242, 0.0171, 0.9631], ["O", 0.4872, 0.5143, 0.6618], ["O", 0.153, 0.8287, 0.9624], ["O", 0.5117, 0.4926, 0.9634], ["O", 0.8449, 0.9086, 0.9141], ["O", 0.6061, 0.3412, 0.8445], ["O", 0.5002, 0.6784, 0.7087], ["Hf", 0.197, 0.1744, 0.9346], ["Hf", 0.1981, 0.5325, 0.9333], ["O", 0.4945, 0.9897, 0.663], ["Hf", 0.2851, 0.4517, 0.8012], ["O", 0.0032, 0.4811, 0.9615], ["Hf", 0.4923, 0.3006, 0.7386], ["Nb", 0.874, 0.5502, 0.7661], ["O", 0.9538, 0.4611, 0.7855], ["O", 0.3981, 0.2946, 0.9123], ["O", 0.284, 0.1423, 0.8484], ["O", 0.6683, 0.8515, 0.9641], ["O", 0.3056, 0.523, 0.8961], ["Hf", 0.464, 0.8259, 0.8125], ["Hf", 0.1093, 0.1669, 0.8558], ["O", 0.3384, 0.6646, 0.6643], ["Nb", 0.9837, 0.1633, 0.6912], ["O", 0.3313, 0.6638, 0.9644], ["Hf", 0.8078, 0.5474, 0.8716], ["Hf", 0.1411, 0.5297, 0.866], ["Hf", 0.8315, 0.3146, 0.9311], ["O", 0.8327, 0.174, 0.6634], ["Hf", 0.7706, 0.8931, 0.7482], ["O", 0.6552, 0.8439, 0.6622], ["O", 0.3412, 0.1691, 0.9646], ["O", 0.9362, 0.9921, 0.8446], ["O", 0.7878, 0.6473, 0.7924], ["O", 0.8286, 0.166, 0.9624], ["O", 0.4745, 0.0118, 0.8325], ["O", 0.9997, 0.0382, 0.6619], ["O", 0.6476, 0.957, 0.722], ["O", 0.2147, 0.5667, 0.729], ["Nb", 0.5244, 0.8546, 0.6916], ["O", 0.9553, 0.4712, 0.6649], ["O", 0.6544, 0.3266, 0.6593], ["O", 0.4247, 0.395, 0.7816], ["O", 0.3106, 0.1199, 0.7295], ["O", 0.6645, 0.3879, 0.7731], ["O", 0.9317, 0.6994, 0.8988], ["O", 0.9023, 0.9422, 0.7822], ["O", 0.4372, 0.0577, 0.8941], ["Nb", 0.4563, 0.141, 0.8564], ["O", 0.015, 0.4177, 0.9051], ["O", 0.4736, 0.9781, 0.9604], ["O", 0.163, 0.3401, 0.6617], ["O", 0.1397, 0.3088, 0.7164], ["O", 0.5448, 0.8123, 0.9043], ["O", 0.8361, 0.6767, 0.9627], ["O", 0.7868, 0.655, 0.6639], ["O", 0.1801, 0.3398, 0.9608], ["Hf", 0.9656, 0.8283, 0.9325], ["O", 0.341, 0.1755, 0.6621], ["O", 0.3525, 0.8558, 0.7145], ["Nb", 0.7027, 0.9478, 0.9254], ["Nb", 0.2653, 0.7544, 0.7519], ["O", 0.6145, 0.8241, 0.8436], ["O", 0.331, 0.6783, 0.8463], ["O", 0.7208, 0.6431, 0.8458], ["Hf", 0.7791, 0.3378, 0.6934], ["Hf", 0.3074, 0.4892, 0.6942], ["O", 0.1428, 0.3658, 0.841], ["O", 0.9699, 0.5398, 0.8523]]}, "structure_after_r2scan": {"lattice_angstrom": [[9.228, 5.328, 0.0], [-9.228, 5.328, 0.0], [0.0, 0.0, 43.832]], "sites_fractional": [["Si", 0.9933, 0.4958, 0.6271], ["Si", 0.1705, 0.8378, 0.6288], ["Si", 0.0002, 0.0042, 0.625], ["Si", 0.1661, 0.333, 0.6237], ["Si", 0.3331, 0.665, 0.6267], ["Si", 0.3358, 0.1671, 0.6255], ["Si", 0.4988, 0.5008, 0.6239], ["Si", 0.6666, 0.8352, 0.6234], ["Si", 0.5002, 0.9976, 0.6248], ["Si", 0.6647, 0.3354, 0.6242], ["Si", 0.8271, 0.6636, 0.6261], ["Si", 0.834, 0.1679, 0.6252], ["C", 0.1646, 0.666, 0.614], ["C", 0.3347, 1.0, 0.611], ["C", 0.1685, 0.1671, 0.6106], ["C", 0.3321, 0.5002, 0.6106], ["C", 0.4978, 0.8313, 0.6106], ["C", 0.4989, 0.3346, 0.6104], ["C", 0.6656, 0.6677, 0.6105], ["C", 0.8333, 0.0017, 0.6104], ["C", 0.6665, 0.1667, 0.6115], ["C", 0.8325, 0.5018, 0.6107], ["C", 0.9988, 0.8331, 0.6138], ["C", 0.9993, 0.3335, 0.6108], ["Si", 0.1662, 0.6666, 0.5693], ["Si", 0.3335, 0.9997, 0.5682], ["Si", 0.1673, 0.1666, 0.5678], ["Si", 0.3329, 0.5001, 0.5677], ["Si", 0.4988, 0.8326, 0.5677], ["Si", 0.4995, 0.3333, 0.5676], ["Si", 0.6666, 0.6666, 0.5675], ["Si", 0.8335, 0.0007, 0.5676], ["Si", 0.6666, 0.1665, 0.568], ["Si", 0.8336, 0.5008, 0.568], ["Si", 0.9999, 0.8329, 0.569], ["Si", 0.9996, 0.3334, 0.5679], ["C", 0.1667, 0.5, 0.5535], ["C", 0.3333, 0.8333, 0.5535], ["C", 0.1667, 1.0, 0.5535], ["C", 0.3333, 0.3333, 0.5535], ["C", 0.5, 0.6667, 0.5535], ["C", 0.5, 0.1667, 0.5535], ["C", 0.6667, 0.5, 0.5535], ["C", 0.8333, 0.8333, 0.5535], ["C", 0.6667, 1.0, 0.5535], ["C", 0.8333, 0.3333, 0.5535], ["C", 0.0, 0.6667, 0.5535], ["C", 0.0, 0.1667, 0.5535], ["Si", 0.1667, 0.5, 0.5103], ["Si", 0.3333, 0.8333, 0.5103], ["Si", 0.1667, 1.0, 0.5103], ["Si", 0.3333, 0.3333, 0.5103], ["Si", 0.5, 0.6667, 0.5103], ["Si", 0.5, 0.1667, 0.5103], ["Si", 0.6667, 0.5, 0.5103], ["Si", 0.8333, 0.8333, 0.5103], ["Si", 0.6667, 1.0, 0.5103], ["Si", 0.8333, 0.3333, 0.5103], ["Si", 0.0, 0.6667, 0.5103], ["Si", 0.0, 0.1667, 0.5103], ["C", 0.1667, 0.6667, 0.4959], ["C", 0.3333, 0.0, 0.4959], ["C", 0.1667, 0.1667, 0.4959], ["C", 0.3333, 0.5, 0.4959], ["C", 0.5, 0.8333, 0.4959], ["C", 0.5, 0.3333, 0.4959], ["C", 0.6667, 0.6667, 0.4959], ["C", 0.8333, 0.0, 0.4959], ["C", 0.6667, 0.1667, 0.4959], ["C", 0.8333, 0.5, 0.4959], ["C", 0.0, 0.8333, 0.4959], ["C", 0.0, 0.3333, 0.4959], ["Si", 0.1667, 0.6667, 0.4529], ["Si", 0.3333, 0.0, 0.4529], ["Si", 0.1667, 0.1667, 0.4529], ["Si", 0.3333, 0.5, 0.4529], ["Si", 0.5, 0.8333, 0.4529], ["Si", 0.5, 0.3333, 0.4529], ["Si", 0.6667, 0.6667, 0.4529], ["Si", 0.8333, 0.0, 0.4529], ["Si", 0.6667, 0.1667, 0.4529], ["Si", 0.8333, 0.5, 0.4529], ["Si", 0.0, 0.8333, 0.4529], ["Si", 0.0, 0.3333, 0.4529], ["C", 1.0, 0.5, 0.4386], ["C", 0.1667, 0.8333, 0.4386], ["C", 0.0, 0.0, 0.4386], ["C", 0.1667, 0.3333, 0.4386], ["C", 0.3333, 0.6667, 0.4386], ["C", 0.3333, 0.1667, 0.4386], ["C", 0.5, 0.5, 0.4386], ["C", 0.6667, 0.8333, 0.4386], ["C", 0.5, 1.0, 0.4386], ["C", 0.6667, 0.3333, 0.4386], ["C", 0.8333, 0.6667, 0.4386], ["C", 0.8333, 0.1667, 0.4386], ["Si", 1.0, 0.5, 0.3954], ["Si", 0.1667, 0.8333, 0.3954], ["Si", 0.0, 0.0, 0.3954], ["Si", 0.1667, 0.3333, 0.3954], ["Si", 0.3333, 0.6667, 0.3954], ["Si", 0.3333, 0.1667, 0.3954], ["Si", 0.5, 0.5, 0.3954], ["Si", 0.6667, 0.8333, 0.3954], ["Si", 0.5, 1.0, 0.3954], ["Si", 0.6667, 0.3333, 0.3954], ["Si", 0.8333, 0.6667, 0.3954], ["Si", 0.8333, 0.1667, 0.3954], ["C", 0.1667, 0.6667, 0.381], ["C", 0.3333, 0.0, 0.381], ["C", 0.1667, 0.1667, 0.381], ["C", 0.3333, 0.5, 0.381], ["C", 0.5, 0.8333, 0.381], ["C", 0.5, 0.3333, 0.381], ["C", 0.6667, 0.6667, 0.381], ["C", 0.8333, 0.0, 0.381], ["C", 0.6667, 0.1667, 0.381], ["C", 0.8333, 0.5, 0.381], ["C", 0.0, 0.8333, 0.381], ["C", 0.0, 0.3333, 0.381], ["H", 0.1667, 0.6667, 0.3566], ["H", 0.3333, 0.0, 0.3566], ["H", 0.1667, 0.1667, 0.3566], ["H", 0.3333, 0.5, 0.3566], ["H", 0.5, 0.8333, 0.3566], ["H", 0.5, 0.3333, 0.3566], ["H", 0.6667, 0.6667, 0.3566], ["H", 0.8333, 0.0, 0.3566], ["H", 0.6667, 0.1667, 0.3566], ["H", 0.8333, 0.5, 0.3566], ["H", 0.0, 0.8333, 0.3566], ["H", 0.0, 0.3333, 0.3566], ["Si", 0.0005, 0.4991, 0.9995], ["Si", 0.1625, 0.8328, 0.9998], ["Si", 0.003, 0.0029, 0.9996], ["Si", 0.1685, 0.3345, 0.0002], ["Si", 0.3347, 0.6658, 0.0009], ["Si", 0.3326, 0.1619, 0.0001], ["Si", 0.502, 0.4987, 0.0003], ["Si", 0.6666, 0.8356, 0.9999], ["Si", 0.4977, 0.9972, 0.9994], ["Si", 0.6667, 0.3325, 0.9993], ["Si", 0.833, 0.6682, 0.9992], ["Si", 0.8342, 0.1663, 0.0007], ["C", 0.1659, 0.6669, 0.0137], ["C", 0.3317, 0.9968, 0.0144], ["C", 0.1685, 0.1676, 0.0143], ["C", 0.3355, 0.4993, 0.0143], ["C", 0.5004, 0.8335, 0.0144], ["C", 0.4999, 0.3306, 0.0138], ["C", 0.6667, 0.6676, 0.0136], ["C", 0.8352, 0.0002, 0.014], ["C", 0.6654, 0.1655, 0.0137], ["C", 0.8333, 0.5003, 0.0132], ["C", 0.9984, 0.834, 0.0142], ["C", 0.0015, 0.3339, 0.0144], ["Si", 0.1662, 0.6668, 0.0572], ["Si", 0.3329, 0.9991, 0.0574], ["Si", 0.1669, 0.1667, 0.0574], ["Si", 0.3338, 0.4996, 0.0574], ["Si", 0.5001, 0.8335, 0.0574], ["Si", 0.4999, 0.3325, 0.0572], ["Si", 0.6667, 0.667, 0.0571], ["Si", 0.8339, 0.9998, 0.0573], ["Si", 0.666, 0.1664, 0.0571], ["Si", 0.8333, 0.5, 0.0569], ["Si", 0.9995, 0.8335, 0.0573], ["Si", 0.0004, 0.3335, 0.0574], ["C", 0.1667, 0.5, 0.0717], ["C", 0.3333, 0.8333, 0.0717], ["C", 0.1667, 1.0, 0.0717], ["C", 0.3333, 0.3333, 0.0717], ["C", 0.5, 0.6667, 0.0717], ["C", 0.5, 0.1667, 0.0717], ["C", 0.6667, 0.5, 0.0717], ["C", 0.8333, 0.8333, 0.0717], ["C", 0.6667, 1.0, 0.0717], ["C", 0.8333, 0.3333, 0.0717], ["C", 0.0, 0.6667, 0.0717], ["C", 0.0, 0.1667, 0.0717], ["Si", 0.1667, 0.5, 0.1149], ["Si", 0.3333, 0.8333, 0.1149], ["Si", 0.1667, 1.0, 0.1149], ["Si", 0.3333, 0.3333, 0.1149], ["Si", 0.5, 0.6667, 0.1149], ["Si", 0.5, 0.1667, 0.1149], ["Si", 0.6667, 0.5, 0.1149], ["Si", 0.8333, 0.8333, 0.1149], ["Si", 0.6667, 1.0, 0.1149], ["Si", 0.8333, 0.3333, 0.1149], ["Si", 0.0, 0.6667, 0.1149], ["Si", 0.0, 0.1667, 0.1149], ["C", 0.1667, 0.6667, 0.1293], ["C", 0.3333, 0.0, 0.1293], ["C", 0.1667, 0.1667, 0.1293], ["C", 0.3333, 0.5, 0.1293], ["C", 0.5, 0.8333, 0.1293], ["C", 0.5, 0.3333, 0.1293], ["C", 0.6667, 0.6667, 0.1293], ["C", 0.8333, 0.0, 0.1293], ["C", 0.6667, 0.1667, 0.1293], ["C", 0.8333, 0.5, 0.1293], ["C", 0.0, 0.8333, 0.1293], ["C", 0.0, 0.3333, 0.1293], ["Si", 0.1667, 0.6667, 0.1723], ["Si", 0.3333, 0.0, 0.1723], ["Si", 0.1667, 0.1667, 0.1723], ["Si", 0.3333, 0.5, 0.1723], ["Si", 0.5, 0.8333, 0.1723], ["Si", 0.5, 0.3333, 0.1723], ["Si", 0.6667, 0.6667, 0.1723], ["Si", 0.8333, 0.0, 0.1723], ["Si", 0.6667, 0.1667, 0.1723], ["Si", 0.8333, 0.5, 0.1723], ["Si", 0.0, 0.8333, 0.1723], ["Si", 0.0, 0.3333, 0.1723], ["C", 1.0, 0.5, 0.1866], ["C", 0.1667, 0.8333, 0.1866], ["C", 0.0, 0.0, 0.1866], ["C", 0.1667, 0.3333, 0.1866], ["C", 0.3333, 0.6667, 0.1866], ["C", 0.3333, 0.1667, 0.1866], ["C", 0.5, 0.5, 0.1866], ["C", 0.6667, 0.8333, 0.1866], ["C", 0.5, 1.0, 0.1866], ["C", 0.6667, 0.3333, 0.1866], ["C", 0.8333, 0.6667, 0.1866], ["C", 0.8333, 0.1667, 0.1866], ["Si", 1.0, 0.5, 0.2298], ["Si", 0.1667, 0.8333, 0.2298], ["Si", 0.0, 0.0, 0.2298], ["Si", 0.1667, 0.3333, 0.2298], ["Si", 0.3333, 0.6667, 0.2298], ["Si", 0.3333, 0.1667, 0.2298], ["Si", 0.5, 0.5, 0.2298], ["Si", 0.6667, 0.8333, 0.2298], ["Si", 0.5, 1.0, 0.2298], ["Si", 0.6667, 0.3333, 0.2298], ["Si", 0.8333, 0.6667, 0.2298], ["Si", 0.8333, 0.1667, 0.2298], ["C", 0.1667, 0.6667, 0.2442], ["C", 0.3333, 0.0, 0.2442], ["C", 0.1667, 0.1667, 0.2442], ["C", 0.3333, 0.5, 0.2442], ["C", 0.5, 0.8333, 0.2442], ["C", 0.5, 0.3333, 0.2442], ["C", 0.6667, 0.6667, 0.2442], ["C", 0.8333, 0.0, 0.2442], ["C", 0.6667, 0.1667, 0.2442], ["C", 0.8333, 0.5, 0.2442], ["C", 0.0, 0.8333, 0.2442], ["C", 0.0, 0.3333, 0.2442], ["H", 0.1667, 0.6667, 0.2686], ["H", 0.3333, 0.0, 0.2686], ["H", 0.1667, 0.1667, 0.2686], ["H", 0.3333, 0.5, 0.2686], ["H", 0.5, 0.8333, 0.2686], ["H", 0.5, 0.3333, 0.2686], ["H", 0.6667, 0.6667, 0.2686], ["H", 0.8333, 0.0, 0.2686], ["H", 0.6667, 0.1667, 0.2686], ["H", 0.8333, 0.5, 0.2686], ["H", 0.0, 0.8333, 0.2686], ["H", 0.0, 0.3333, 0.2686], ["Nb", 0.5739, 0.4241, 0.9283], ["O", 0.6862, 0.8526, 0.7869], ["O", 0.7726, 0.718, 0.7249], ["O", 0.1011, 0.2153, 0.8957], ["Nb", 0.6531, 0.5779, 0.6961], ["O", 0.2592, 0.7793, 0.9136], ["Hf", 0.3333, 0.9704, 0.932], ["O", 0.5699, 0.1817, 0.7105], ["O", 0.6712, 0.3358, 0.9609], ["Hf", 0.6144, 0.4316, 0.8124], ["O", 0.6161, 0.5709, 0.9013], ["O", 0.1944, 0.8639, 0.6653], ["O", 0.136, 0.341, 0.7801], ["O", 0.4561, 0.4146, 0.7142], ["O", 0.1633, 0.0045, 0.9099], ["O", 0.3673, 0.6337, 0.7851], ["O", 0.4351, 0.8996, 0.7783], ["Hf", 0.3559, 0.0259, 0.6915], ["O", 0.944, 0.4913, 0.7245], ["Hf", 0.8173, 0.7954, 0.8165], ["O", 0.7525, 0.12, 0.9083], ["O", 0.7237, 0.3879, 0.9055], ["O", 0.9703, 0.0334, 0.7209], ["O", 0.126, 0.7037, 0.7627], ["Hf", 0.0586, 0.3935, 0.7449], ["O", 0.7049, 0.4528, 0.7193], ["O", 0.4817, 0.4634, 0.8401], ["O", 0.8951, 0.2377, 0.7182], ["Hf", 0.4894, 0.6156, 0.8718], ["O", 0.0211, 0.0146, 0.9617], ["O", 0.4959, 0.5062, 0.6616], ["O", 0.1499, 0.8385, 0.9618], ["O", 0.5151, 0.489, 0.9628], ["O", 0.8529, 0.8985, 0.9119], ["O", 0.6362, 0.2947, 0.8428], ["O", 0.5209, 0.6676, 0.707], ["Hf", 0.1848, 0.1901, 0.9349], ["Hf", 0.1922, 0.5887, 0.9308], ["O", 0.5031, 0.9836, 0.663], ["Hf", 0.3049, 0.4289, 0.8054], ["O", 0.0015, 0.4917, 0.9616], ["Hf", 0.4887, 0.2748, 0.739], ["Nb", 0.8414, 0.5031, 0.7594], ["O", 0.9284, 0.4221, 0.7798], ["O", 0.3935, 0.2995, 0.9137], ["O", 0.3126, 0.0924, 0.8474], ["O", 0.6667, 0.848, 0.9626], ["O", 0.2936, 0.5265, 0.9002], ["Hf", 0.5064, 0.8122, 0.8087], ["Hf", 0.1345, 0.0945, 0.863], ["O", 0.3497, 0.6594, 0.6643], ["Nb", 0.0003, 0.1657, 0.6911], ["O", 0.33, 0.657, 0.9641], ["Hf", 0.8602, 0.5197, 0.8715], ["Hf", 0.1302, 0.41, 0.8685], ["Hf", 0.8292, 0.3064, 0.9329], ["O", 0.8403, 0.1742, 0.6637], ["Hf", 0.8179, 0.8925, 0.7479], ["O", 0.667, 0.8458, 0.6608], ["O", 0.3248, 0.145, 0.9624], ["O", 0.9636, 0.938, 0.8459], ["O", 0.7687, 0.6067, 0.7863], ["O", 0.8341, 0.1697, 0.9637], ["O", 0.5019, 0.9596, 0.84], ["O", 0.0015, 0.0343, 0.6617], ["O", 0.6748, 0.9415, 0.7217], ["O", 0.2467, 0.5646, 0.7284], ["Nb", 0.5437, 0.8497, 0.6919], ["O", 0.962, 0.4677, 0.6636], ["O", 0.6646, 0.341, 0.6609], ["O", 0.4369, 0.3679, 0.784], ["O", 0.3106, 0.0965, 0.7296], ["O", 0.6567, 0.3373, 0.7729], ["O", 0.9592, 0.6821, 0.8997], ["O", 0.9405, 0.8946, 0.7815], ["O", 0.4745, 0.0863, 0.8986], ["Nb", 0.4896, 0.109, 0.8569], ["O", 0.0105, 0.4165, 0.9078], ["O", 0.4832, 0.9903, 0.962], ["O", 0.1667, 0.3351, 0.6616], ["O", 0.1584, 0.3075, 0.7163], ["O", 0.5589, 0.8043, 0.8995], ["O", 0.8381, 0.6786, 0.9617], ["O", 0.7918, 0.6463, 0.6638], ["O", 0.1743, 0.3332, 0.9624], ["Hf", 0.9729, 0.8197, 0.9309], ["O", 0.3453, 0.1648, 0.6624], ["O", 0.3774, 0.8523, 0.7145], ["Nb", 0.7063, 0.9339, 0.9229], ["Nb", 0.3028, 0.7463, 0.7529], ["O", 0.6223, 0.7596, 0.8409], ["O", 0.3095, 0.5673, 0.8432], ["O", 0.7844, 0.6023, 0.8415], ["Hf", 0.7966, 0.3341, 0.6921], ["Hf", 0.3234, 0.4828, 0.6932], ["O", 0.1672, 0.2751, 0.8397], ["O", 0.9975, 0.4735, 0.8518]]}, "definitions": "The barrier for holes is the channel's valence edge less the insulator's, and that for electrons is the insulator's conduction edge less the channel's. By our own rule, the glass's valence edge passes over one filled level for every 20 anions, which in oxides usually puts it 0.2 to 0.7 eV under the highest, and with nitrogen can put it further. Its conduction edge passes over up to as many empty levels that are spread over fewer than ten atoms.", "run_times": ["r²SCAN and HSE06 on the channel's crystal (8 atoms): 8 s on 16 vCPUs (Intel Xeon).", "melt, quench and vibrations of the glass with PET-MAD, 6 runs (104 atoms): 2,087 to 2,902 s each on 4 vCPUs (AMD EPYC).", "r²SCAN relaxation of the glass in the DFT code, 6 runs (104 atoms): 132 to 905 s each on 16 vCPUs (AMD EPYC, Intel Xeon).", "levels of the glass in the DFT code, once with HSE06 and twice with dielectric-dependent PBE0, 6 runs (104 atoms): 396 to 592 s each on 16 vCPUs (AMD EPYC, Intel Xeon).", "melt and quench of the insulator on the channel with PET-MAD, 10 runs (265 atoms): 1,234 to 2,702 s each on 16 vCPUs (AMD EPYC, Intel Xeon).", "r²SCAN relaxation of the stack in the DFT code, 10 runs (361 atoms): 233 to 558 s each on 16 vCPUs (AMD EPYC, Intel Xeon)."]}